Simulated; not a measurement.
{"formula": "LaAg2In", "space_group": "P6_3/mmc", "property": "orbital make-up of the electronic states", "method": {"name": "r²SCAN, with Löwdin's projections of the states", "program": "our DFT code", "known_error": "In our tests on 61 crystals, our DFT code and VASP agreed within 0.05 eV on a centre and 1 point on a share nine times in ten, but another choice of orbitals often changes a share by 10 to 60% of itself, and typically moves a centre by 0.1 eV, or by 0.3 for an early metal's d and 0.7 for a metal's p."}, "notes": ["Our DFT code projects the states on free atoms' orbitals, made orthogonal by Löwdin's method, and our own script averages over energy, so counts and shares are approximate.", "A shell's centre is the mean energy of the middle 80% of its filled states, over all its element's atoms, and its marks are the means around their 10% and 90% points. Its count includes its share of the bonds, so a formally empty shell has one too.", "Energies are from the Fermi level, and states are counted down to −12 eV, or −17 for La 5d, In 5s and In 5p. A shell may have gaps between its marks, so its centre is a mean and needn't be a level. Weight in a distant band can pull a mark far out, and the centre too.", "Densities of states are of both spins, and are converged to about 5%, except beside narrow peaks and in dips. Those at the Fermi level are averaged over about 0.1 eV, so beside a steep edge they take in its tail.", "The rest of the states lies in shells that aren't named, such as most elements' outer s, or in no orbital, as between the atoms. Most metals' empty p shells aren't projected on, so their neighbours' counts and shares take in part of that weight.", "The d shell of La is wide enough to take in part of the neighbours' states, so its weight in the filled states and at the Fermi level can be too high.", "The f shell of La is empty in the free atom, so its count is mixed in from other states, and its weight in the filled states and at the Fermi level depends much on the projection.", "These states are calculated without spin–orbit coupling, which would split In 5p."], "caution": "The crystal's structure or ground state is in some doubt; see the notes after the results.", "values": {"filled_shells": {"La 5d": {"electrons_per_atom": 2.3, "centre_eV": -2.1, "lower_mark_eV": -5.9, "upper_mark_eV": -0.2}, "La 4f": {"electrons_per_atom": 0.1, "centre_eV": -2.04, "lower_mark_eV": -5.5, "upper_mark_eV": -0.1}, "Ag 4d": {"electrons_per_atom": 9.7, "centre_eV": -5.09, "lower_mark_eV": -5.7, "upper_mark_eV": -4.4}, "In 5s": {"electrons_per_atom": 1.3, "centre_eV": -5.64, "lower_mark_eV": -7.0, "upper_mark_eV": -2.1}, "In 5p": {"electrons_per_atom": 2.4, "centre_eV": -2.0, "lower_mark_eV": -5.3, "upper_mark_eV": -0.3}}, "states_at_the_fermi_level_per_eV_per_atom": 0.71, "mean_states_per_eV_per_atom_in_ranges_from_the_fermi_level": {"−1.5 to 0 eV": 0.52, "−0.3 to 0 eV": 0.72, "0 to 0.3 eV": 0.6, "0 to 1.5 eV": 0.42}, "shares_at_the_fermi_level_percent": {"La 5d": 49, "In 5p": 26, "Ag 4d": 5, "La 4f": 4, "In 5s": 1, "the rest": 16}, "states_at_the_fermi_level_per_eV_per_atom_of_its_element": {"La 5d": 1.38, "La 4f": 0.11, "Ag 4d": 0.065, "In 5s": 0.028, "In 5p": 0.74}}, "structure": {"cell": {"a": 4.912, "c": 9.219}, "sites": [["La", "2c", "1/3", "2/3", 0.25], ["Ag", "4f", "1/3", "2/3", 0.5896], ["In", "2a", 0, 0, 0]], "relaxed_in": "r²SCAN", "starting_structure": "a calculated one from the Open Quantum Materials Database"}, "ground_state": {"method": "r²SCAN", "program": "our DFT code", "energy_above_hull_meV_per_atom": 35, "magnetic_order": "none"}, "notes_on_the_results": {"notes": ["Within 1.5 eV of the Fermi level the density of states, per eV and atom and averaged over about 0.1 eV, is highest (0.72) at −0.10 eV. It stays above half of that from −1.28 to +0.72 eV. Within 1.5 eV of the Fermi level it is lowest (0.18) at +1.05 eV.", "The remaining notes are on the crystal's structure and ground state.", "Another structure of this formula, a measured one (COD 1509645) in space group Fm-3m, lies 20 meV per atom below the crystal."]}, "run_times": {"this_property": ["Our DFT code, r²SCAN single point with density of states (8 atoms, 256 k-points, 1,792-point k-mesh for the density of states): 68 s on 4 vCPUs (Intel Xeon)."]}}